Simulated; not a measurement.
{"formula": "ZnGa2Al3", "space_group": "P-1", "property": "relaxed structure and formation energy", "method": {"name": "r²SCAN", "program": "dft", "known_error": "On alloys and other crystals with few anions or none in our tests, it missed measured formation enthalpies by 0.05 eV per atom and volumes by 1.5% on average. Its competing phases and elements may have used any of our builds. Put on one zero, their energies agreed within 0.13 meV per atom in nine of ten, but about one magnetic run in fifty ended in another state."}, "notes": ["A learned potential took the relaxation's first steps, and DFT finished it. No distortion of lower symmetry was looked for, except any that an order of spins or orbitals brings, so the crystal may be unstable against one.", "The hull is built from a list of measured and predicted phases of these elements, in the same method. Most of those were relaxed by a learned potential and then loosely by DFT, which in a few left the potential's cell as it was.", "The states at the Fermi level are averaged over about 0.1 eV.", "A label such as Zn1 counts that element's sites, in the structure's order.", "The formation energy is relative to hcp Zn, α-Ga and fcc Al.", "Our list of phases has no other structure of this formula, so none was compared."], "structure": {"cell": {"a": 4.927, "b": 6.302, "c": 13.033, "alpha": 85.12, "beta": 83.58, "gamma": 74.53}, "sites": [["Zn", "2i", 0.0366, 0.0215, 0.104], ["Zn", "2i", 0.1306, 0.0633, 0.3078], ["Ga", "2i", 0.2026, 0.108, 0.5199], ["Ga", "2i", 0.3764, 0.1915, 0.934], ["Ga", "2i", 0.4566, 0.238, 0.1428], ["Ga", "2i", 0.4532, 0.7209, 0.6486], ["Al", "2i", 0.0374, 0.5215, 0.6054], ["Al", "2i", 0.119, 0.5627, 0.8127], ["Al", "2i", 0.2008, 0.6118, 0.0208], ["Al", "2i", 0.2873, 0.656, 0.2299], ["Al", "2i", 0.291, 0.1409, 0.7277], ["Al", "2i", 0.3762, 0.6916, 0.4378]], "relaxed_in": "r²SCAN", "before_relaxation": {"source": "a calculated one from the Alexandria database", "space_group": "P-1", "cell": {"a": 4.976, "b": 6.427, "c": 13.241, "alpha": 84.48, "beta": 81.97, "gamma": 75.52}, "sites": [["Zn", "2i", 0.0368, 0.0226, 0.1036], ["Zn", "2i", 0.1273, 0.0639, 0.3069], ["Ga", "2i", 0.2027, 0.1061, 0.5209], ["Ga", "2i", 0.376, 0.1895, 0.9357], ["Ga", "2i", 0.4555, 0.2389, 0.1445], ["Ga", "2i", 0.4566, 0.7224, 0.6472], ["Al", "2i", 0.041, 0.52, 0.6051], ["Al", "2i", 0.1231, 0.559, 0.8125], ["Al", "2i", 0.2028, 0.6092, 0.0205], ["Al", "2i", 0.2851, 0.6562, 0.2294], ["Al", "2i", 0.2932, 0.1411, 0.7292], ["Al", "2i", 0.3756, 0.6877, 0.4372]]}}, "values": {"formation_energy_eV_per_atom": 0.076, "energy_above_hull_meV_per_atom": 76, "cohesive_energy_eV_per_atom": 2.91, "band_gap_eV": 0.0, "states_at_fermi_level_per_eV_per_atom": 0.35, "unenhanced_sommerfeld_coefficient_mJ_per_K2_per_mol_of_atoms": 0.83, "density_g_per_cm3": 4.91, "volume_Å3_per_atom": 16.12, "magnetic_order": "none", "dimensions_of_bonding": 3, "is_polar": false, "nearest_neighbours_Å": {"Zn–Al": 2.72, "Ga–Al": 2.8}, "neighbours": {"Zn1": "5 Al (2 at 2.77, 2 at 2.80 and 1 at 2.86 Å), 2 Zn at 2.79 and 2.82 Å and 5 Ga at 2.83 to 2.93 Å [cuboctahedron]", "Zn2": "6 Al at 2.72 to 2.85 Å, 1 Zn at 2.79 Å and 5 Ga at 2.85 to 2.93 Å [cuboctahedron]", "Ga1": "6 Al (3 at 2.80, 1 at 2.81 and 2 at 2.82 Å), 4 Ga at 2.81 to 2.93 Å and 2 Zn at 2.87 and 2.93 Å [cuboctahedron]", "Ga2 and Ga3": "6 Al at 2.80 to 2.88 Å, 3 Zn at 2.83 to 2.93 Å and 3 Ga at 2.84 to 2.91 Å [cuboctahedron]", "Ga4": "7 Al at 2.80 to 2.84 Å, 3 Ga (1 at 2.85, 1 at 2.91 and 1 at 2.93 Å) and 2 Zn at 2.85 and 2.87 Å [cuboctahedron]", "Al1": "4 Ga (3 at 2.80 and 1 at 2.83 Å), 7 Al at 2.82 to 2.91 Å and 1 Zn at 2.82 Å [cuboctahedron]", "Al2": "2 Zn at 2.79 and 2.80 Å, 4 Ga (2 at 2.80, 1 at 2.83 and 1 at 2.84 Å) and 6 Al at 2.82 to 2.89 Å [cuboctahedron]", "Al3": "2 Zn at 2.77 Å, 5 Ga at 2.80 to 2.85 Å and 5 Al at 2.84 to 2.92 Å [cuboctahedron]", "Al4": "2 Zn at 2.72 and 2.80 Å, 7 Al at 2.81 to 2.89 Å and 3 Ga (2 at 2.82 and 1 at 2.84 Å) [cuboctahedron]", "Al5": "3 Zn (1 at 2.80, 1 at 2.82 and 1 at 2.86 Å), 4 Ga (1 at 2.80, 2 at 2.82 and 1 at 2.88 Å) and 5 Al at 2.81 to 2.86 Å [cuboctahedron]", "Al6": "5 Ga at 2.80 to 2.84 Å, 6 Al at 2.83 to 2.91 Å and 1 Zn at 2.85 Å [cuboctahedron]"}, "lowest_mixture_of_other_formulas": [{"formula": "Al", "share_of_atoms": 0.5}, {"formula": "Ga", "share_of_atoms": 0.333}, {"formula": "Zn", "share_of_atoms": 0.167}], "energy_above_that_mixture_meV_per_atom": 76}, "notes_on_the_results": {"notes": ["No moments survive from a start with parallel spins."]}, "run_times": {"relaxation_and_ground_state": ["The learned potential PET-MAD, first guess at the structure, which DFT may not use (24 atoms): 16 s on 4 vCPUs (AMD EPYC).", "r²SCAN single point, 4 runs (24 atoms): from 7 s (96 k-points, light settings) to 20 s (240 k-points) on 16 vCPUs (AMD EPYC), summing to 48 s.", "r²SCAN relaxation, 2 runs (24 atoms, 10 steps): 26 s (112 k-points) and 50 s (240 k-points) on 16 vCPUs (AMD EPYC).", "r²SCAN single point with band energies (24 atoms, 140 k-points, bands at 354 k-points): 69 s on 16 vCPUs (Intel Xeon).", "Together these used 53 vCPU-minutes."]}}